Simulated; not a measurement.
{"formula": "AuCrSnS3", "space_group": "Cmcm", "property": "effective masses", "method": {"name": "r²SCAN without spin–orbit coupling or phonons, as the bare bands' conductivity masses, averaged over each edge's carriers at 300 K", "program": "The DFT code and BoltzTraP2 26.3.1", "known_error": "We have no test on magnets, whose masses depend strongly on the functional."}, "notes": ["A carrier's mass is the harmonic mean over directions.", "The distance to the next band is the least at one k-point, among the states within 0.1 eV of the edge.", "Spin–orbit coupling on its heavy atoms can change the masses markedly.", "The moments are held in their order, which a real crystal may have lost at 300 K. Another order, even of nearly the same energy, can halve or double a heavy mass.", "The remaining notes are on the crystal's structure and ground state.", "r²SCAN can choose the wrong magnetic order, or give one to a crystal that really has none."], "caution": "Some of these results are doubtful; see the notes after them.", "values": {"electron_mass_mₑ": 1.0, "electron_masses_by_direction_mₑ": {"along a": 0.64, "along b": 0.78, "along c": 6.2}, "electron_density_of_states_mass_mₑ": 4.8, "effective_density_of_conduction_states_at_300_K_per_cm3": 2.6e+20, "distance_to_the_next_conduction_band_of_its_spin_eV": 0.0, "hole_mass_mₑ": 1.4, "hole_masses_by_direction_mₑ": {"along b": 1.1, "along a": 1.3, "along c": 2.1}, "hole_density_of_states_mass_mₑ": 2.2, "effective_density_of_valence_states_at_300_K_per_cm3": 8e+19, "distance_to_the_next_valence_band_of_its_spin_eV": 0.0}, "structure": {"cell": {"a": 3.634, "b": 14.155, "c": 9.679}, "sites": [["Au", "4c", 0, 0.3336, 0.25], ["Cr", "4a", 0, 0, 0], ["Sn", "4c", 0, 0.6766, 0.25], ["S", "4c", 0, 0.043, 0.25], ["S", "8f", 0, 0.3865, 0.02]], "relaxed_in": "r²SCAN", "starting_structure": "a calculated one from the Open Quantum Materials Database"}, "ground_state": {"method": "r²SCAN", "program": "dft", "energy_above_hull_meV_per_atom": 78, "magnetic_order": "antiferromagnetic"}, "notes_on_the_results": {"notes": ["The gap of these bands, 0.51 eV, is well under HSE06's, 0.87, but HSE06 can overstate the gaps of such compounds, so either may be the nearer.", "The real crystal may be a metal, without these band edges.", "The magnetic cell is twice as large as the crystal's primitive cell. That folds the bands, so the next band can be the same one, brought from another wavevector.", "The remaining notes are on the crystal's structure and ground state.", "Without a U, the gap in r²SCAN of a compound with moments on an open d shell can be several times too narrow."]}, "run_times": {"this_property": ["r²SCAN single point with band energies (24 atoms, 216 k-points, bands at 28 k-points, spin-polarised): 42 s on 16 vCPUs (AMD EPYC).", "r²SCAN single point with band energies, 6 runs (24 atoms, 216 k-points, spin-polarised): from 30 s (bands at 2 k-points) to 3.0 min (bands at 320 k-points) on 16 vCPUs (AMD EPYC), summing to 11 min.", "BoltzTraP2, band interpolation and Boltzmann transport (24 atoms, 20 bands, 669 irreducible k-points): 16 s on 4 vCPUs (AMD EPYC).", "Together these used 3.1 vCPU-hours."]}}